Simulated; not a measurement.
{"formula": "Na3Tb2ScTe6", "space_group": "C2/m", "property": "band gap", "method": {"name": "HSE06, without phonons or spin–orbit coupling, but for the values that name the coupling", "program": "our DFT code", "known_error": "In our tests on six semiconductors with 4f electrons in the core, HSE06's gap was narrower than the measured one, mostly an edge of absorption, by 0.35 eV on average and by up to 0.6."}, "notes": ["HSE06's band edges were sought on its k-mesh, at points where the ground state's bands lie at or near their edges, and where its own levels pointed to a narrower gap. So a place that symmetry doesn't fix is usually taken from those bands, and is only rough.", "Real 4f levels can lie within the gap, and absorb light below it.", "Coordinates of k are in the reciprocal axes of the conventional cell.", "The remaining notes are on the crystal's structure and ground state.", "Tb is calculated as trivalent, with its 4f electrons held in the core, so their moment and levels are left out. Its PAW file is pslibrary's, regenerated with an added f projector that was set by agreement with VASP.", "The ground state's values with spin–orbit coupling are our DFT code's without it, plus the changes that VASP finds in r²SCAN, since our DFT code can't add it with our PAW files that hold 4f electrons in the core."], "caution": "The crystal's structure or ground state is in some doubt; see the notes after the results.", "values": {"band_gap_eV": 1.63, "gap_type": "indirect", "valence_top_at": "Γ", "conduction_bottom_at": "zone-boundary point k = (0, 1, 0)", "least_direct_gap_eV": 2.34, "least_direct_gap_at": "near k = (0, 0.73, 0)", "band_gap_with_spin_orbit_eV": 1.33, "least_direct_gap_with_spin_orbit_eV": 2.05}, "structure": {"cell": {"a": 7.521, "b": 13.028, "c": 7.829, "beta": 108.71}, "sites": [["Na", "2a", 0, 0, 0], ["Na", "4g", 0, 0.3292, 0], ["Tb", "4h", 0, 0.1661, 0.5], ["Sc", "2d", 0, 0.5, 0.5], ["Te", "4i", 0.2563, 0, 0.732], ["Te", "8j", 0.238, 0.3391, 0.7318]], "relaxed_in": "r²SCAN+rVV10", "starting_structure": "a calculated one from the Alexandria database"}, "ground_state": {"method": "r²SCAN+rVV10", "program": "our DFT code", "energy_above_hull_meV_per_atom": 6, "band_gap_eV": 1.23, "band_gap_with_spin_orbit_eV": 0.94, "magnetic_order_without_4f_moments": "none"}, "notes_on_the_results": {"notes": ["The gap with spin–orbit coupling is HSE06's, less the 0.30 eV that the coupling takes from the gap in VASP's r²SCAN on this structure. That is only an estimate, and may be too wide, since VASP's band edges weren't searched for. The least direct gap with it is estimated in the same way. The coupling can't be added in our DFT code, since our PAW files with 4f electrons in the core are only scalar-relativistic.", "The remaining notes are on the crystal's structure and ground state.", "The ground state's band edges weren't searched for again with spin–orbit coupling, so its gap with that may be too wide."]}, "run_times": {"this_property": ["Our DFT code, HSE06 single point with band energies (12 atoms, 36 k-points, bands at 5 k-points): 4.9 min on 16 vCPUs (Intel Xeon)."]}}